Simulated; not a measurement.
{"reaction": "Sr(iPr-amd)2 + H2O → Sr(OH)(iPr-amd) + HiPr-amd", "what": "Exchange of iPr-amd in bis(N,N'-diisopropylacetamidinato)strontium with H2O, in the gas", "ligands": {"iPr-amd": "N,N'-diisopropylacetamidinato", "OH": "hydroxo"}, "about": "Each species is calculated as one uncharged molecule in vacuum, in its lowest form found, whatever its form in a real solid, liquid or vapour. Molecules are chosen to fill series, and some have never been made.", "series": ["Exchange of iPr-amd in M(iPr-amd)2 with H2O, in the gas", "Exchange of X in SrX2 with H2O, in the gas"], "method": {"program": "The DFT code, in Gaussian basis sets, with all electrons and scalar relativity (X2C).", "structures": "Shapes, conformers and spins were searched with the learned potential OrbMol-v2. The lowest few of each spin were then relaxed in PBE0-D3(BJ), which also gave the harmonic vibrations. That used x2c-TZVPPall on C and H, and the energies' basis on other atoms.", "energies": "Single points on those structures, each with a search for lower electronic states, in x2c-TZVPPall (quadruple zeta from K on) with added diffuse functions, and with no counterpoise correction. Open shells are unrestricted, and so is a singlet where that lowers it. Each species has the spin that is lowest in ωB97M-V, which is the main method. ωB97M(2) is a double hybrid.", "thermal_terms": "An ideal gas at 1 bar, of rigid rotors with PBE0-D3(BJ)'s unscaled harmonic vibrations. The entropy of modes under about 100 cm⁻¹ is damped by Grimme's formula. Only one conformer counts, so entropies and free energies of floppy molecules are rough. All the methods share these terms, and the spin–orbit shift.", "charges_and_bond_orders": "Intrinsic charges and spin populations come from the DFT code's own form of intrinsic atomic orbitals, and bond orders are Wiberg–Mayer indices in similar orbitals.", "spin_orbit_coupling": "Its shift is that of self-consistent two-component PBE0, in a triple-zeta basis with spin–orbit core potentials on heavy atoms. A light degenerate radical has its first-order lowering instead, and a free F, Cl or Br atom has its hydride's shift plus that lowering (an atom's from the DFT code's built-in PBE atom)."}, "check_against_measurements": "This reaction counts as unchecked, as the check had too few cases like it. On 30 measured exchange enthalpies (nearly all the mean, per ligand, of replacing all of a centre's halides, methyls or hydrides with HF or water), ωB97M-V is off by a mean of 5 kJ/mol (11%), and passes the marks that were set beforehand.", "check_of_the_search": "Of 139 random reactions that were searched again, with 2.5 times the effort and other random starts, 0 of 263 species and 2 of 32 saddles came out over 4 kJ/mol lower. The largest fall in a barrier was 41 kJ/mol (13%). The reaction enthalpies moved by a mean of 0.1 kJ/mol (0.04%). That leaves out 1 whose repeat hadn't ended.", "products_less_reactants": {"enthalpy_at_298_K_kJ_per_mol": {"ωB97M-V": 35.7, "PBE0-D3(BJ)": 38.0, "r²SCAN-D4": 32.4, "ωB97M(2)": 39.2}, "agreement": "The 4 values agree on its sign. They span 7 kJ/mol, or 19% of ωB97M-V's.", "its_parts_kJ_per_mol": {"ωB97M-V electronic energy": 33.0, "spin–orbit shift": 0.0, "PBE0-D3(BJ) zero-point energy": 6.9, "heating to 298 K": -4.1}, "PBE0-D3(BJ)_entropy_at_298_K_J_per_mol_K": 57, "ωB97M-V_Gibbs_energy_at_1_bar_kJ_per_mol": {"298 K": 19, "500 K": 5, "700 K": -8}, "D3(BJ)_dispersion's_part_of_PBE0's_value_kJ_per_mol": 12.7}, "barrier": {"path": "One step, in the reactant's spin, in which one molecule of the co-reactant binds to the centre, and passes a hydrogen to the leaving ligand's donor atom. No other mechanism was searched, and one may be faster. Any complex of the two reactants isn't calculated here. Where a Lewis acid meets a base such as NH3 or H2O, the barrier from their complex can be higher by 100 kJ/mol or more.", "search": "It's the lowest found in 48 tries with the learned potential OrbMol-v2, refined in PBE0-D3(BJ). Only the potential's own saddle, which lies close by, was followed downhill to both sides.", "check_against_measurements": "This kind of step is unchecked, as the check had no such case. A check on 9 measured activation energies (of β-hydride elimination from alkyls of B, Al and Ga, and of the decay of SiH4, Si2H6 and GeH4) missed its marks, as only 5 gave a saddle in PBE0. With ωB97M-V added for such saddles, 9 of the same cases give one, and ωB97M-V is off by a mean of 10 kJ/mol (6.3%), and most on Si2H6, whose saddle lies under its products. Its changes between like molecules are 83% off, and too few are clear for a verdict.", "notes": ["The saddle lies below the separate reactants, which first bind to each other.", "In enthalpy the saddle lies below the separate products, so parting those takes more than this barrier."], "from_the_separate_reactants_to_the_saddle_without_tunnelling": {"enthalpy_at_298_K_kJ_per_mol": {"ωB97M-V": -75.2, "PBE0-D3(BJ)": -78.0, "r²SCAN-D4": -85.8, "ωB97M(2)": -72.7}, "agreement": "The 4 values agree on its sign. They span 13 kJ/mol, or 17% of ωB97M-V's.", "its_parts_kJ_per_mol": {"ωB97M-V electronic energy": -69.4, "spin–orbit shift": 0.0, "PBE0-D3(BJ) zero-point energy": -0.9, "heating to 298 K": -4.9}, "PBE0-D3(BJ)_entropy_at_298_K_J_per_mol_K": -166, "ωB97M-V_Gibbs_energy_at_1_bar_kJ_per_mol": {"298 K": -26, "500 K": 9, "700 K": 42}, "D3(BJ)_dispersion's_part_of_PBE0's_value_kJ_per_mol": -22.9}, "saddle_in_PBE0-D3(BJ)": {"imaginary_wavenumber_cm⁻¹": 722, "breaking": [{"bond": "O–H", "length_Å": 1.185, "order": 0.45}, {"bond": "Sr–N", "length_Å": 2.828, "order": 0.05}], "forming": [{"bond": "N–H", "length_Å": 1.314, "order": 0.42}, {"bond": "Sr–O", "length_Å": 2.402, "order": 0.14}], "moving_hydrogen's_intrinsic_charge_e": 0.31, "centre's_intrinsic_charge_e": 1.78, "atoms_Å": "Sr 0.000 0.000 0.000; C 2.988 0.353 -2.628; C 3.269 1.093 -1.330; C 4.265 0.301 -0.486; N 2.020 1.290 -0.639; C 1.868 2.186 0.328; C 2.952 3.174 0.691; N 0.718 2.167 0.993; C 0.430 3.131 2.025; C -0.445 2.472 3.081; C -0.270 4.362 1.456; H 2.542 -0.623 -2.414; H 3.903 0.190 -3.201; H 2.286 0.915 -3.247; H 3.737 2.050 -1.602; H 5.200 0.126 -1.026; H 4.502 0.823 0.443; H 3.832 -0.668 -0.222; H 3.368 2.931 1.672; H 3.766 3.174 -0.028; H 2.549 4.185 0.754; H 1.345 3.467 2.531; H -0.696 3.167 3.886; H -1.383 2.128 2.633; H 0.062 1.609 3.518; H -1.209 4.067 0.980; H -0.494 5.094 2.237; H 0.345 4.849 0.697; C -0.216 -1.959 -3.695; C 0.254 -3.017 -2.706; C -0.601 -4.275 -2.825; N 0.198 -2.469 -1.364; C 1.093 -2.791 -0.420; C 2.180 -3.786 -0.739; N 1.014 -2.167 0.730; C 1.912 -2.448 1.828; C 2.010 -1.201 2.694; C 1.421 -3.633 2.651; H -0.208 -2.350 -4.715; H -1.234 -1.641 -3.456; H 0.431 -1.082 -3.660; H 1.286 -3.273 -2.969; H -0.283 -5.041 -2.114; H -1.645 -4.037 -2.611; H -0.547 -4.697 -3.831; H 2.945 -3.314 -1.362; H 2.665 -4.158 0.158; H 1.786 -4.636 -1.293; H 2.928 -2.668 1.472; H 2.689 -1.355 3.535; H 1.027 -0.947 3.103; H 2.374 -0.348 2.116; H 0.417 -3.427 3.030; H 1.366 -4.540 2.046; H 2.080 -3.826 3.501; O -1.889 -1.270 -0.767; H -0.976 -1.970 -1.050; H -2.697 -1.766 -0.658"}}, "rates": {"method": "Transition-state theory for this one path, with no tunnelling or recrossing, for a free precursor molecule in 100 Pa of the co-reactant. It's capped where the step or its reverse would outrun the collisions of hard spheres 5 Å across. Where the two bind by over about 90 kJ/mol, most of the precursor can be held as their complex, and reacts more slowly than this. It's the forward rate alone, in the high-pressure limit, so a small molecule at a reactor's pressure can be far slower, and a surface far faster. The rates aren't checked against measurements, and an error of 10 kJ/mol changes one 8-fold at 300 °C. The methods share their entropies, whose error can be tenfold too, and isn't in the spread.", "200 °C": {"log10_of_the_rate_per_s": {"ωB97M-V": 5.8, "PBE0-D3(BJ)": 5.6, "r²SCAN-D4": 6.2, "ωB97M(2)": 5.4}, "spread_across_methods_in_powers_of_ten": 0.8, "in_ωB97M-V": {"set_by": "the products' parting", "ΔH_kJ_per_mol": 35, "log10_of_the_prefactor_of_exp(−ΔH/RT)_per_s": 9.7}}, "300 °C": {"log10_of_the_rate_per_s": {"ωB97M-V": 6.5, "PBE0-D3(BJ)": 6.3, "r²SCAN-D4": 6.8, "ωB97M(2)": 6.2}, "spread_across_methods_in_powers_of_ten": 0.6, "in_ωB97M-V": {"set_by": "the products' parting", "ΔH_kJ_per_mol": 35, "log10_of_the_prefactor_of_exp(−ΔH/RT)_per_s": 9.7}}, "400 °C": {"log10_of_the_rate_per_s": {"ωB97M-V": 6.9, "PBE0-D3(BJ)": 6.8, "r²SCAN-D4": 6.9, "ωB97M(2)": 6.7}, "spread_across_methods_in_powers_of_ten": 0.1, "at the cap that the reactants' meeting sets": ["ωB97M-V", "r²SCAN-D4"]}}, "species": [{"species": "Sr(iPr-amd)2", "name": "bis(N,N'-diisopropylacetamidinato)strontium", "formula": "C16H34N4Sr", "spin": "singlet", "starts_relaxed": {"by the learned potential": 48, "by DFT, until clearly higher": 2}, "in_PBE0-D3(BJ)": {"bonds_to_the_centre": [{"ligand": "iPr-amd", "count": 2, "binds": "by 2 of its 2 possible donor atoms", "distances_Å": {"Sr–N": [2.482, 2.483]}, "sum_of_those_bonds'_orders": 0.35, "ligand's_intrinsic_charge_e": -0.89}], "angles_degrees": {"N–Sr–N": [54, 141, 142, 143]}, "centre's_charge_e": {"intrinsic": 1.78, "Bader": 1.63}, "dipole_moment_D": 0.02, "highest_filled_level_eV": -5.23, "orbital_gap_eV": 4.73, "zero_point_energy_kJ_per_mol": 1276.1, "entropy_at_298_K_J_per_mol_K": 769, "strongest_harmonic_infrared_bands_[cm⁻¹,km/mol]": [[1457, 183], [1556, 1486], [3033, 234], [3109, 307], [3123, 287]], "atoms_Å": "Sr 0.000 0.000 0.000; C -2.384 2.251 2.210; C -1.519 3.142 1.331; C -2.386 3.869 0.306; N -0.512 2.324 0.704; C 0.613 2.826 0.206; C 0.951 4.296 0.302; N 1.441 1.982 -0.400; C 2.707 2.419 -0.933; C 3.035 1.587 -2.164; C 3.822 2.289 0.101; H -2.883 1.490 1.602; H -3.157 2.826 2.724; H -1.776 1.743 2.961; H -1.070 3.898 1.992; H -3.161 4.467 0.791; H -1.787 4.530 -0.322; H -2.873 3.140 -0.348; H 0.898 4.755 -0.688; H 0.272 4.834 0.957; H 1.967 4.438 0.668; H 2.667 3.469 -1.256; H 3.989 1.884 -2.605; H 3.107 0.528 -1.896; H 2.256 1.693 -2.921; H 3.918 1.245 0.411; H 4.784 2.616 -0.301; H 3.605 2.880 0.993; C -1.691 -1.297 -3.333; C -1.841 -2.351 -2.246; C -3.311 -2.506 -1.865; N -1.029 -1.961 -1.121; C -0.630 -2.823 -0.192; C -0.953 -4.297 -0.269; N 0.066 -2.338 0.831; C 0.582 -3.197 1.867; C 1.991 -3.683 1.538; C 0.587 -2.432 3.183; H -2.275 -1.552 -4.220; H -2.043 -0.326 -2.971; H -0.645 -1.194 -3.628; H -1.500 -3.303 -2.679; H -3.443 -3.273 -1.100; H -3.689 -1.564 -1.460; H -3.922 -2.778 -2.730; H -0.062 -4.900 -0.101; H -1.673 -4.561 0.510; H -1.381 -4.577 -1.227; H -0.054 -4.081 2.012; H 2.387 -4.331 2.324; H 2.662 -2.826 1.431; H 2.009 -4.235 0.596; H 1.225 -1.546 3.102; H -0.421 -2.102 3.441; H 0.971 -3.045 4.001"}}, {"species": "H2O", "name": "water", "formula": "H2O", "smiles": "O", "spin": "singlet"}, {"species": "Sr(OH)(iPr-amd)", "name": "(N,N'-diisopropylacetamidinato)(hydroxo)strontium", "formula": "C8H18N2OSr", "spin": "singlet", "starts_relaxed": {"by the learned potential": 32, "by DFT, until clearly higher": 2}, "in_PBE0-D3(BJ)": {"bonds_to_the_centre": [{"ligand": "OH", "count": 1, "distances_Å": {"Sr–O": 2.156}, "bond_order": 0.34, "relaxed_force_constant_N_per_m": 197, "ligand's_intrinsic_charge_e": -0.97}, {"ligand": "iPr-amd", "count": 1, "binds": "by 2 of its 2 possible donor atoms", "distances_Å": {"Sr–N": [2.474, 2.478]}, "sum_of_those_bonds'_orders": 0.37, "ligand's_intrinsic_charge_e": -0.88}], "angles_degrees": {"N–Sr–N": [55], "N–Sr–O": [139, 141]}, "centre's_charge_e": {"intrinsic": 1.84, "Bader": 1.65}, "dipole_moment_D": 2.84, "highest_filled_level_eV": -5.41, "orbital_gap_eV": 4.57, "zero_point_energy_kJ_per_mol": 670.2, "entropy_at_298_K_J_per_mol_K": 548, "strongest_harmonic_infrared_bands_[cm⁻¹,km/mol]": [[400, 131], [498, 205], [1553, 795], [3034, 119], [3125, 112]], "atoms_Å": "Sr 0.000 0.000 0.000; O 0.069 -1.815 -1.161; H 0.038 -2.572 -1.738; C -3.159 0.445 2.355; C -2.954 1.696 1.514; C -4.088 1.841 0.504; N -1.665 1.608 0.873; C -1.032 2.672 0.390; C -1.585 4.071 0.533; N 0.117 2.463 -0.246; C 0.890 3.557 -0.782; C 1.904 4.074 0.235; C 1.604 3.085 -2.040; H -4.117 0.469 2.878; H -3.149 -0.445 1.719; H -2.366 0.346 3.099; H -2.999 2.552 2.204; H -3.973 2.746 -0.094; H -4.087 0.987 -0.178; H -5.061 1.882 1.001; H -0.818 4.758 0.888; H -1.923 4.438 -0.439; H -2.427 4.113 1.217; H 0.247 4.397 -1.074; H 2.490 4.903 -0.169; H 2.594 3.272 0.511; H 1.412 4.415 1.148; H 2.279 2.256 -1.805; H 0.887 2.736 -2.785; H 2.202 3.885 -2.483"}}, {"species": "HiPr-amd", "name": "N,N'-diisopropylacetamidine", "formula": "C8H18N2", "smiles": "CC(=NC(C)C)NC(C)C", "spin": "singlet"}], "run_times": ["search over shapes, conformers and spins, with the learned potential OrbMol-v2, 4 runs (3 to 55 atoms): 13 to 731 s each on 4 vCPUs (AMD EPYC).", "PBE0-D3(BJ) relaxations and vibrations, in the DFT code (55 atoms): 1,264 s on 32 vCPUs (Intel Xeon).", "single points in four functionals, with PBE0's charges and bond orders, in the DFT code, 2 runs (55 to 58 atoms): 386 to 494 s each on 32 vCPUs (AMD EPYC, Intel Xeon).", "PBE0-D3(BJ) relaxations and vibrations, in the DFT code (3 atoms): 7 s on 4 vCPUs (AMD EPYC).", "single points in four functionals, with PBE0's charges and bond orders, in the DFT code (3 atoms): 13 s on 4 vCPUs (AMD EPYC).", "PBE0-D3(BJ) relaxations and vibrations, in the DFT code, 2 runs (28 to 30 atoms): 95 to 428 s each on 16 vCPUs (AMD EPYC).", "single points in four functionals, with PBE0's charges and bond orders, in the DFT code, 2 runs (28 to 30 atoms): 60 to 233 s each on 16 vCPUs (AMD EPYC).", "PBE0 single points without and with spin–orbit coupling, in the DFT code, 2 runs (55 to 58 atoms): 60 to 77 s each on 16 vCPUs (AMD EPYC, Intel Xeon).", "PBE0 single points without and with spin–orbit coupling, in the DFT code (3 atoms): 3 s on 4 vCPUs (AMD EPYC).", "PBE0 single points without and with spin–orbit coupling, in the DFT code, 2 runs (28 to 30 atoms): 14 to 36 s each on 8 vCPUs (AMD EPYC, Intel Xeon).", "search for the saddle point, with the learned potential OrbMol-v2 (58 atoms): 3,658 s on 4 vCPUs (AMD EPYC).", "PBE0-D3(BJ) saddle search and vibrations, in the DFT code (58 atoms): 726 s on 32 vCPUs (AMD EPYC)."]}